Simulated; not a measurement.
{"formula": "LaBiZnFeO6", "space_group": "Pc", "property": "orbital make-up of the electronic states", "method": {"name": "r²SCAN+U (U = 2.5 eV on Fe), with Löwdin's projections of the states", "program": "our DFT code", "known_error": "In our tests on eleven compounds of Cr to Ni, VASP's U, which acts on other orbitals than our DFT code's, gave the d states 1 to 9 points more of the valence edge, in one made the lowest empty state another band's, and moved the d states' centre up by up to 0.4 eV and the anion's p down by up to 0.6 in the five where those were compared, while another choice of orbitals often changes a share by 10 to 60% of itself."}, "notes": ["Our DFT code projects the states on free atoms' orbitals, made orthogonal by Löwdin's method, and our own script averages over energy, so counts and shares are approximate.", "A shell's centre is the mean energy of the middle 80% of its filled states, over all its element's atoms, and its marks are the means around their 10% and 90% points. Its count includes its share of the bonds, so a formally empty shell has one too.", "What a shell has below the lowest energy that is counted, as in the 2s bands of N, O and F, is left out, so its count can be short.", "In our tests against measurement (in arXiv:1505.05245 and arXiv:2007.11150), r²SCAN put the d states of Zn and Cd 1.6 to 3.2 eV too high.", "Energies are from the valence-band top, and states are counted down to −12 eV, or −17 for Bi 6s and Zn 3d. A shell may have gaps between its marks, so its centre is a mean and needn't be a level. Weight in a distant band can pull a mark far out, and the centre too.", "The U lowers the filled states of the shell that it acts on and raises the empty ones, so these figures depend on its size.", "The shares of the highest filled and the lowest empty state are means over any states that are degenerate with them. Those within 0.3 eV can differ, since a flatter band nearby can outweigh that state.", "The rest of the states lies in shells that aren't named, such as most elements' outer s, or in no orbital, as between the atoms. Most metals' empty p shells aren't projected on, so their neighbours' counts and shares take in part of that weight.", "The d shell of La is wide enough to take in part of the neighbours' states, so its weight in the filled states can be too high.", "The f shell of La is empty in the free atom, so its count is mixed in from other states, and its weight in the filled states depends much on the projection.", "These states are calculated without spin–orbit coupling, which would split Bi 6p.", "The remaining notes are on the crystal's structure and ground state.", "In our tests on oxides, the gap in r²SCAN with a U missed measured ones by 0.5 eV on average, and was about as often too wide as too narrow.", "r²SCAN+U can choose the wrong magnetic order, or give one to a crystal that really has none."], "caution": "The crystal's structure or ground state is in some doubt; see the notes after the results.", "values": {"filled_shells": {"La 5d": {"electrons_per_atom": 1.2, "centre_eV": -3.61, "lower_mark_eV": -6.2, "upper_mark_eV": -1.8}, "La 4f": {"electrons_per_atom": 0.2, "centre_eV": -2.66, "lower_mark_eV": -5.1, "upper_mark_eV": -1.3}, "Bi 6s": {"electrons_per_atom": 1.5, "centre_eV": -8.82, "lower_mark_eV": -10.2, "upper_mark_eV": -0.7}, "Bi 6p": {"electrons_per_atom": 1.2, "centre_eV": -4.58, "lower_mark_eV": -6.4, "upper_mark_eV": -2.6}, "Zn 3d": {"electrons_per_atom": 9.9, "centre_eV": -5.55, "lower_mark_eV": -6.2, "upper_mark_eV": -3.4}, "Fe 3d": {"electrons_per_atom": 5.7, "centre_eV": -6.0, "lower_mark_eV": -7.1, "upper_mark_eV": -2.1}, "O 2p": {"electrons_per_atom": 5.0, "centre_eV": -3.03, "lower_mark_eV": -5.8, "upper_mark_eV": -1.3}}, "shares_within_0.3_eV_of_the_valence_band_top_percent": {"O 2p": 63, "Bi 6s": 20, "Fe 3d": 8, "Zn 3d": 1, "La 5d": 1, "La 4f": 1, "the rest": 6}, "shares_within_0.3_eV_of_the_conduction_band_bottom_percent": {"O 2p": 65, "Bi 6s": 22, "Fe 3d": 3, "La 5d": 1, "La 4f": 1, "Bi 6p": 1, "Zn 3d": 1, "the rest": 6}, "shares_of_the_highest_filled_state_percent": {"O 2p": 65, "Bi 6s": 20, "Fe 3d": 6, "Zn 3d": 2, "La 5d": 1, "La 4f": 1, "the rest": 5}, "shares_of_the_lowest_empty_state_percent": {"O 2p": 66, "Bi 6s": 20, "Fe 3d": 3, "La 5d": 1, "Zn 3d": 1, "Bi 6p": 1, "the rest": 8}}, "structure": {"cell": {"a": 5.479, "b": 6.44, "c": 9.355, "beta": 124.51}, "sites": [["La", "2a", 0, 0.1461, 0], ["Bi", "2a", 0.2295, 0.3253, 0.7398], ["Zn", "2a", 0.4805, 0.1237, 0.4861], ["Fe", "2a", 0.7516, 0.2919, 0.2599], ["O", "2a", 0.0616, 0.0859, 0.3028], ["O", "2a", 0.3661, 0.3896, 0.2014], ["O", "2a", 0.4685, 0.0941, 0.6906], ["O", "2a", 0.5598, 0.2174, 0.0094], ["O", "2a", 0.8198, 0.2111, 0.4888], ["O", "2a", 0.9405, 0.4496, 0.8128]], "relaxed_in": "r²SCAN+U (U = 2.5 eV on Fe)", "starting_structure": "a calculated one from the Alexandria database"}, "ground_state": {"method": "r²SCAN+U", "program": "our DFT code", "energy_above_hull_meV_per_atom": 136, "magnetic_order": "antiferromagnetic"}, "notes_on_the_results": {"notes": ["The remaining notes are on the crystal's structure and ground state.", "The electrons with a U may settle in several states, and this is the lowest that a search found in this cell.", "The ground state's band edges weren't searched for again with spin–orbit coupling, so its gap with that may be too wide."]}, "run_times": {"this_property": ["Our DFT code, r²SCAN+U single point with density of states (40 atoms, 72 k-points, 400-point k-mesh for the density of states, spin-polarised): 13 min on 16 vCPUs (AMD EPYC)."]}}